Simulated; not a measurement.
{"formula": "ZnAl2Se4", "space_group": "I-4", "property": "point defect", "of": {"defect": "Zn on Al's site", "site": ["Al", "2b", 0, 0, 0.5]}, "method": {"name": "r²SCAN supercell at one k-point, searched from several starting structures in PBEsol, corrected for its size, and set against HSE06's band edges", "program": "VASP 6.6.1, with our DFT code for the band edges and the permittivity, and pydefect 0.10.1 for the correction", "known_error": "This sort of defect wasn't checked systematically, but donors' levels deeper than 0.1 eV were 0.4 eV from measured ones on average, and anion vacancies' 0.6 eV, and localised holes were up to 0.8 eV too deep; formation energies were 0.5 eV off for Schottky and Frenkel pairs, nearly all in halides, and a like calculation of neutral oxygen vacancies was 0.8 eV off."}, "notes": ["The remaining notes are on the crystal's structure and ground state.", "The gap in r²SCAN is typically 20 to 30% too narrow, by our tests."], "caution": "Some of these results are doubtful; see the notes after them.", "structure": {"cell": {"a": 5.571, "c": 10.909}, "sites": [["Zn", "2a", 0, 0, 0], ["Al", "2b", 0, 0, 0.5], ["Al", "2c", 0, 0.5, 0.25], ["Se", "8g", 0.2385, 0.2511, 0.6313]], "relaxed_in": "r²SCAN", "starting_structure": "a measured one from the Crystallography Open Database"}, "values": {"host_band_gap_eV": 3.3, "stable_charges": [0, -1], "further_charges_may_be_stable": true, "transition_levels": [{"charges": "0/-1", "above_valence_band_eV": 0.83, "below_conduction_band_eV": 2.46, "kind": "hole localised at the defect"}], "formation_energy_with_fermi_level_at_valence_band_top_eV": {"+1": 1.29, "0": 0.96, "-1": 1.79}, "formation_energy_with_fermi_level_in_mid_gap_eV": 0.14, "growth_for_these_energies": {"favours_the_defect": "most", "chemical_potentials_from_elements_at_0_K_eV": {"Zn": -1.7, "Al": -2.62}, "in_equilibrium_with": ["elemental Se", "solid ZnSe from the Materials Project"]}, "opposite_growth": {"chemical_potentials_from_elements_at_0_K_eV": {"Zn": -0.21, "Al": 0.0}, "in_equilibrium_with": ["elemental Al", "solid Al₇Se₁₀ (structure by analogy)"], "adds_to_formation_energy_eV": 1.13}, "unpaired_electrons": {"0": 1, "-1": 0}, "capture_of_a_carrier": {"charge_before": 0, "captures": "electron", "zero_phonon_line_eV": 2.46, "relaxation_energy_eV": 0.51, "mean_phonon_energy_meV": 25, "huang_rhys_factor": 20.6, "classical_barrier_to_nonradiative_capture_eV": 1.86, "emission_peak_if_radiative_eV": 1.95, "emission_width_at_300_K_eV": 0.4}}, "ground_state": {"method": "r²SCAN", "program": "our DFT code", "energy_above_hull_meV_per_atom": 0, "magnetic_order": "none"}, "notes_on_the_results": {"notes": ["Charges from +3 to −1 were calculated, in a supercell of 56 atoms whose images lie 11.1 Å apart. There, at one mean-value k-point, away from Γ, VASP relaxed 14 defect structures with PBEsol, and then, with r²SCAN, the best at each charge that the defect held. A relaxation stops, often at its first step in the second functional, once it is predicted to gain under 4 meV more in the first or 8 meV in the second, and that gain is counted. One that runs out of steps may have up to 50 meV left. The size correction (after Kumagai and Oba) uses a static permittivity of 8.3 to 8.4 by axis. Of two sites it is on the one that is lowest at a charge of −1, by 0.03 eV in PBEsol. Its other charges were started only there, and on another site its levels may differ.", "Aligned by the mean electrostatic potential, HSE06's valence-band top lies 0.33 eV below r²SCAN's, and its conduction-band bottom 0.10 eV above r²SCAN's, whose gap is 2.87 eV with the supercell's settings. Unless it is said below, a deep level stays put while those edges move, so its depth changes by that edge's shift.", "At the level (0/−1) the hole is localised on a single Se (one with 1 Al and 2 Zn neighbours). Its energy is taken from the orbital that it empties, in the distorted cell with that orbital filled, since r²SCAN would spread it out, and moves with the valence-band top from r²SCAN to HSE06. It isn't known whether the defect can turn positive, since no starting structure put a second hole into the first one's distortion.", "At a charge of −1, it has 4 Se at 2.45 Å, where Al had 4 Se at 2.40 Å. At a charge of 0 the defect has the localised hole. 55% of its orbital is on one Se, with 19% on another Se nearby. The first Se's bond to Al, of 2.35 Å, lengthens by 0.05 Å, and its 2 bonds to Zn, of 2.41 to 2.45 Å, lengthen by 0.07 Å. The Se moves 0.31 Å relative to those neighbours.", "At a charge of +1 it or the atoms near it can rearrange, but the best such structure that was found misses being stable by 0.33 eV where it comes nearest: it has 4 Se at 2.34 to 2.53 Å, where Al had 4 Se at 2.40 Å, and lies 0.6 Å off the site, and 2 Se atoms have moved 0.7 Å off their sites, and two Se have formed a bond of 2.45 Å.", "At a charge of 0 the defect can capture an electron from the conduction-band bottom, which frees 2.46 eV. The atoms then move, by 4.1 amu^½ Å in mass-weighted distance, and give 0.51 eV to phonons, so the emission peaks at 1.95 eV. Of that relaxation, 0.11 eV is the correction for the cell's size, mostly for the ions' polarisation beyond it. The motion and its forces are only those within the cell. By the forces that set off that motion, the phonons' mean energy is 25 meV, and so the Huang–Rhys factor is 21. That makes the band 0.27 eV wide at half its height in the cold, and 0.40 eV at 300 K. The two states' parabolas cross 1.9 eV up, which is the classical barrier to capture without light. Any error in HSE06's gap passes into these energies. Stiff modes rule the phonons' mean energy, so the Huang–Rhys factor is a lower bound. In our tests in GaN, this method's emission peaks were 0.15 to 0.9 eV too low.", "By this method a hole also traps itself in the perfect crystal, by 0.16 eV, so no more than the rest of its depth binds it to the defect.", "With the Fermi level less than 1.51 eV below the conduction-band bottom its energy is below zero, so it would form until it had pushed the Fermi level back.", "Only the nearest neighbours are listed, so longer bonds may be left out. HSE06 often makes so wide a gap too narrow, by a few tenths of an eV or, in the widest, by over 2 eV, so levels may lie further from one edge or both than is given, and one just inside the true gap may be missed. The edges' error also passes into the formation energies of charged states, and of those with a shallow or localised carrier.", "The remaining notes are on the crystal's structure and ground state.", "Only estimates put some other structures of this formula higher, so one may still be lower. They rest partly on a stored DFT result in our DFT code's r²SCAN+rVV10, shifted by a fit to the scale of our DFT code's r²SCAN, and partly on a structure that a learned potential relaxed, and DFT didn't."]}, "run_times": {"this_property": ["Our DFT code, r²SCAN single point (7 atoms, 4×4×4 k-mesh): 7 s on 4 vCPUs (Intel Xeon 6975P-C).", "Our DFT code, HSE06 single point with band energies (7 atoms, 4×4×4 k-mesh, bands at 2 k-points): 39 s on 16 vCPUs (Intel Xeon).", "Our DFT code, r²SCAN single point with band energies (7 atoms, 128 k-points, bands at 4 k-points): 8 s on 4 vCPUs (Intel Xeon 6975P-C).", "Our DFT code, r²SCAN DFPT Γ-point phonons, permittivity and Born charges with their ground state (7 atoms, 5×5×5 k-mesh, further k-points of its own for the field's response): 28 s on 16 vCPUs (AMD EPYC).", "pydefect, finite-size charge corrections, 20 runs: 2 to 4 s each on 4 vCPUs, summing to 52 s.", "Its runs, timed or not, include those on the perfect crystal, and any on an element, but not those behind its hull of competing phases."]}}